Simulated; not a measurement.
{"formula": "NaMoO3(IO3)", "space_group": "P2_1", "property": "Bader charges", "method": {"name": "r²SCAN, with Bader's analysis of the density", "program": "our DFT code", "known_error": "In our tests on over 100 crystals, our DFT code's and VASP's mean charges of an element differed by 0.01 e in the median, and by about 0.3 e at most, in perchlorates, where our DFT code's match a calculation with all the electrons."}, "notes": ["Sites are numbered by element in the order of the structure's list, and are given only where an element's atoms differ by 0.05 e or more.", "A Bader charge is not an oxidation state: in a salt it's usually smaller, and in an alloy it also counts how the atoms share the space.", "Our own script averages the atoms' charges, and gives any maximum of the density on a bond between two like atoms of a non-metal or metalloid to those atoms.", "The values leave out spin–orbit coupling.", "The remaining notes are on the crystal's structure and ground state.", "The gap in r²SCAN is typically 20 to 30% too narrow, by our tests."], "values": {"mean_charges_e": {"Na": 0.9, "Mo": 2.83, "I": 2.67, "O": -1.07}, "charges_of_unlike_sites_e": {"O1": -1.0, "O2": -0.91, "O3": -1.15, "O4": -1.14, "O5": -1.15, "O6": -1.05}, "mean_basin_volumes_Å3": {"Na": 8.7, "Mo": 9.1, "I": 19.1, "O": 16.2}}, "structure": {"cell": {"a": 5.426, "b": 5.498, "c": 9.244, "beta": 102.87}, "sites": [["Na", "2a", -0.001, 0, 0.3949], ["Mo", "2a", 0.2412, 0.1465, 0.9732], ["I", "2a", 0.4378, 0.4104, 0.3286], ["O", "2a", 0.0014, 0.9321, 0.9752], ["O", "2a", 0.1645, 0.2548, 0.795], ["O", "2a", 0.2359, 0.8332, 0.6121], ["O", "2a", 0.3182, 0.1428, 0.2139], ["O", "2a", 0.3233, 0.3118, 0.4877], ["O", "2a", 0.4993, 0.4492, 0.0343]], "relaxed_in": "r²SCAN", "starting_structure": "a calculated one from the Open Quantum Materials Database"}, "ground_state": {"method": "r²SCAN", "program": "our DFT code", "energy_above_hull_meV_per_atom": 9, "magnetic_order": "none"}, "run_times": {"this_property": ["Our DFT code, r²SCAN single point with Bader charges (18 atoms, 140 k-points): 15 s on 16 vCPUs (Intel Xeon)."]}}